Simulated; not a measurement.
{"formula": "Ca3Ru4Ge4", "space_group": "I-43m", "property": "electric field gradients and quadrupole couplings", "method": {"name": "r²SCAN", "program": "dft", "known_error": "In our tests on 74 crystals, 83 quadrupole couplings of various elements lay typically 10% from the measured ones, and within 25% four times in five, though small ones can be far off."}, "notes": ["The gradients are for atoms at rest. Vzz is the tensor's principal value of largest size. A coupling is the size of eQVzz/h, for the isotope's tabulated quadrupole moment Q (Stone, IAEA, INDC(NDS)-0833, 2021)."], "caution": "Some of these results are doubtful; see the notes after them.", "structure": {"cell": {"a": 7.559}, "sites": [["Ca", "6b", 0, 0.5, 0.5], ["Ru", "8c", 0.1317, 0.1317, 0.1317], ["Ge", "8c", 0.314, 0.314, 0.314]], "relaxed_in": "r²SCAN", "starting_structure": "a calculated one, made by putting other elements into a structure from the Materials Project or the Crystallography Open Database and relaxing it with the learned potential PET-OMat"}, "values": {"sites": {"Ca": {"Vzz_1e21_V_per_m2": -5.91, "asymmetry": 0.0, "Vzz_axis": "along ⟨100⟩", "isotope": "43Ca", "quadrupole_coupling_size_MHz": 5.83, "highest_NQR_line_MHz": 1.25}, "Ru": {"Vzz_1e21_V_per_m2": -4.4, "asymmetry": 0.0, "isotope": "101Ru", "quadrupole_coupling_size_MHz": 48.9, "highest_NQR_line_MHz": 14.7}, "Ge": {"Vzz_1e21_V_per_m2": -10.0, "asymmetry": 0.0, "isotope": "73Ge", "quadrupole_coupling_size_MHz": 47.5, "highest_NQR_line_MHz": 7.91}}}, "ground_state": {"method": "r²SCAN", "program": "dft", "energy_above_hull_meV_per_atom": 24, "magnetic_order": "none"}, "notes_on_the_results": {"notes": ["Among the atoms of Ca, Vzz lies along 3 different directions.", "At Ru and Ge, a coarser mesh of k-points may change the gradient by up to a quarter, or by 0.04 × 10²¹ V/m² where it is small."]}, "run_times": {"this_property": ["r²SCAN single point with electric field gradients, 2 runs (11 atoms): 16 s (8×8×8 k-mesh) and 23 s (10×10×10 k-mesh) on 4 vCPUs (AMD EPYC)."]}}